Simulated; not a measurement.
{"formula": "Ti6IrC4", "space_group": "Cmcm", "property": "Mössbauer parameters", "of": {"nucleus": "193Ir"}, "method": {"name": "r²SCAN", "program": "dft", "known_error": "These runs use's own PAW data, which differ from the ground state's."}, "notes": ["Spin–orbit coupling is left out, which can move the gradients at and beside Ir. In our tests it moved some heavy elements' by next to nothing, and Bi's in Bi₂Se₃ by over half."], "structure": {"cell": {"a": 3.074, "b": 10.354, "c": 16.464}, "sites": [["Ti", "4a", 0, 0, 0], ["Ti", "4c", 0, 0.1515, 0.25], ["Ti", "8f", 0, 0.2761, 0.5776], ["Ti", "8f", 0, 0.4593, 0.1482], ["Ir", "4c", 0, 0.8391, 0.25], ["C", "8f", 0, 0.0917, 0.121], ["C", "8f", 0, 0.3613, 0.039]], "relaxed_in": "r²SCAN", "starting_structure": "a calculated one from the Alexandria database"}, "values": {"sites": {"Ir": {"isomer_shift_mm_per_s": 2.61, "quadrupole_splitting_mm_per_s": -3.79, "Vzz_1e21_V_per_m2": -24.6, "asymmetry": 0.01, "Vzz_axis": "along c"}}}, "ground_state": {"method": "r²SCAN", "program": "dft", "energy_above_hull_meV_per_atom": 36, "magnetic_order": "none"}, "notes_on_the_results": {"notes": ["The parameters are for atoms at rest. Velocities are for the γ ray of 73 keV. The splitting has the sign of eQVzz, for the ground level's tabulated quadrupole moment Q of +751 mb (Stone, IAEA, INDC(NDS)-0833, 2021).", "By Löwdin's projections in the DFT code, Ir's d orbitals hold 7.99 electrons, and dxy + dx²−y² − (dxz + dyz)/2 − dz² is −0.11, with z along the axis of Vzz. These counts move charge from anions to cations, so they compare only between sites with like neighbours, and to about 0.03 electron. A positive imbalance makes Vzz more positive, but uneven p orbitals, which aren't counted, often outweigh it.", "The isomer shift is against Ir metal, from the density at the nucleus by a straight line that is fitted to the measured shifts of 7 sites. So few sites make the known error itself unsure, and five of them are complex ions, which we calculated in salts of our own choice."]}, "run_times": {"this_property": ["r²SCAN single point with electric field gradients (22 atoms, 720 k-points): 3.5 min on 4 vCPUs (Intel Xeon).", "r²SCAN single point with electric field gradients on a coarser k-mesh as a check (22 atoms, 441 k-points): 2.9 min on 4 vCPUs (Intel Xeon).", "r²SCAN single point (22 atoms, 441 k-points): 16 s on 16 vCPUs (AMD EPYC).", "Together these used 30 vCPU-minutes."]}}